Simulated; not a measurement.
{"formula": "Ta3SnC2", "space_group": "P6_3/mmc", "property": "orbital make-up of the electronic states", "method": {"name": "r²SCAN, with Löwdin's projections of the states", "program": "our DFT code", "known_error": "In our tests on 61 crystals, our DFT code and VASP agreed within 0.05 eV on a centre and 1 point on a share nine times in ten, but another choice of orbitals often changes a share by 10 to 60% of itself, and typically moves a centre by 0.1 eV, or by 0.3 for an early metal's d and 0.7 for a metal's p."}, "notes": ["Our DFT code projects the states on free atoms' orbitals, made orthogonal by Löwdin's method, and our own script averages over energy, so counts and shares are approximate.", "A shell's centre is the mean energy of the middle 80% of its filled states, over all its element's atoms, and its marks are the means around their 10% and 90% points. Its count includes its share of the bonds, so a formally empty shell has one too.", "Energies are from the Fermi level, and states are counted down to −17 eV. A shell may have gaps between its marks, so its centre is a mean and needn't be a level. Weight in a distant band can pull a mark far out, and the centre too.", "Densities of states are of both spins, and are converged to about 5%, except beside narrow peaks and in dips. Those at the Fermi level are averaged over about 0.1 eV, so beside a steep edge they take in its tail.", "The rest of the states lies in shells that aren't named, such as most elements' outer s, or in no orbital, as between the atoms. Most metals' empty p shells aren't projected on, so their neighbours' counts and shares take in part of that weight.", "These states are calculated without spin–orbit coupling, which would split Sn 5p and Ta 5d.", "The remaining notes are on the crystal's structure and ground state.", "r²SCAN puts grey tin, the reference for Sn, about 0.1 eV per atom too far below white tin, the metal (against the real difference in Mehl et al., arXiv:2010.07168). So a metal's formation energy can be about 0.1 eV too high for each Sn atom, as our fit to measured intermetallics also finds, with a wide scatter. That changes its energy above the hull only where elemental Sn is a competing phase."], "values": {"filled_shells": {"Ta 5d": {"electrons_per_atom": 3.9, "centre_eV": -4.17, "lower_mark_eV": null, "upper_mark_eV": -0.8}, "Sn 5s": {"electrons_per_atom": 1.4, "centre_eV": -8.48, "lower_mark_eV": -11.5, "upper_mark_eV": -3.5}, "Sn 5p": {"electrons_per_atom": 2.7, "centre_eV": -4.58, "lower_mark_eV": null, "upper_mark_eV": -1.9}, "C 2p": {"electrons_per_atom": 3.3, "centre_eV": -5.3, "lower_mark_eV": -7.3, "upper_mark_eV": -3.0}}, "states_at_the_fermi_level_per_eV_per_atom": 0.36, "mean_states_per_eV_per_atom_in_ranges_from_the_fermi_level": {"−1.5 to 0 eV": 0.32, "−0.3 to 0 eV": 0.34, "0 to 0.3 eV": 0.42, "0 to 1.5 eV": 0.55}, "shares_at_the_fermi_level_percent": {"Ta 5d": 75, "C 2p": 9, "Sn 5p": 9, "Sn 5s": 4, "the rest": 4}, "states_at_the_fermi_level_per_eV_per_atom_of_its_element": {"Ta 5d": 0.54, "Sn 5s": 0.081, "Sn 5p": 0.19, "C 2p": 0.094}}, "structure": {"cell": {"a": 3.163, "c": 19.418}, "sites": [["Ta", "2a", 0, 0, 0], ["Ta", "4f", "1/3", "2/3", 0.1285], ["Sn", "2b", 0, 0, 0.25], ["C", "4f", "1/3", "2/3", 0.567]], "relaxed_in": "r²SCAN", "starting_structure": "a calculated one from the Open Quantum Materials Database"}, "ground_state": {"method": "r²SCAN", "program": "our DFT code", "energy_above_hull_meV_per_atom": 120, "magnetic_order": "none"}, "notes_on_the_results": {"notes": ["Part of Ta 5d lies far down, among the s bands, which pull its lower mark down to −9.7 eV, so that isn't given as a value.", "Part of Sn 5p lies far down, among the s bands, which pull its lower mark down to −9.2 eV, so that isn't given as a value.", "Within 1.5 eV of the Fermi level the density of states, per eV and atom and averaged over about 0.1 eV, is highest (0.72) at +0.55 eV. Within 1.5 eV of the Fermi level it is lowest (0.23) at −1.05 eV."]}, "run_times": {"this_property": ["Our DFT code, r²SCAN single point with density of states (12 atoms, 507 k-points, 2,304-point k-mesh for the density of states): 13 s on 16 vCPUs (AMD EPYC)."]}}